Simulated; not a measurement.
{"formula": "Ca2VO3(AsO4)", "space_group": "Cm", "property": "lattice thermal conductivity", "of": {"temperature_K": 600}, "method": {"name": "the phonons' Boltzmann equation with three-phonon, four-phonon and isotope scattering, and wave-like tunnelling between branches, on forces from r²SCAN", "program": "The DFT code, phono3py 4.13 and FourPhonon 1.3, with our own scripts for the force constants", "known_error": "In our tests near 300 K, some in PBEsol, crystals that were too anharmonic for this method or had imaginary modes came out at 0.3 to 4 times the measured value."}, "notes": ["The crystal is taken as perfectly ordered, and any mixing of its elements on one kind of site, as in a solid solution, would usually lower the conductivity, and greatly if their masses differ widely.", "An element's sites are numbered in the order in which the structure lists them.", "Wavevectors q are in the reciprocal axes of the conventional cell. After ≡ comes the shortest equivalent one.", "The remaining notes are on the crystal's structure and ground state.", "In our tests on thirteen oxides of pentavalent V, the gap in r²SCAN was from 13% narrower than the measured one to 30% wider, and more often wider."], "caution": "Some of these results are doubtful; see the notes after them.", "structure": {"cell": {"a": 7.16, "b": 9.282, "c": 4.926, "beta": 101.98}, "sites": [["Ca", "4b", 0, 0.1941, 0], ["V", "2a", 0.281, 0, 0.5876], ["As", "2a", 0.731, 0, 0.408], ["O", "2a", 0.1169, 0, 0.2874], ["O", "2a", 0.5083, 0, 0.4936], ["O", "2a", 0.8846, 0, 0.713], ["O", "4b", 0.2392, 0.3496, 0.2229], ["O", "4b", 0.2633, 0.1491, 0.777]], "relaxed_in": "r²SCAN", "starting_structure": "a calculated one from the Open Quantum Materials Database"}, "values": {"conductivity_W_per_m_K": null}, "ground_state": {"method": "r²SCAN", "program": "dft", "energy_above_hull_meV_per_atom": 0, "magnetic_order": "none"}, "notes_on_the_results": {"notes": ["The conductivity isn't settled, since at 600 K the calculated widths of its phonons are on average 10.4% of their frequencies, and we trust this perturbation theory only up to 8%. Without four-phonon scattering, whose calculated rates are unsure once they are so high, the mean width would be 5.4%. The fitted force constants give no imaginary phonon.", "The solution itself came to 1.72 W/(m K), as a mean over directions. That and the figures below may be far off, and count as no values. In our tests, crystals that were too anharmonic mostly came out at 0.4 to 0.9 times their measured conductivities, but CuI at 4 times. The force constants were fitted to the forces in 142 randomly displaced supercells, with Born charges found by perturbation theory with r²SCAN.", "By direction, the solution came to 1.88 W/(m K) along a, 1.57 along b and 1.70 along c.", "The heat capacity is 2.58 MJ/(m³ K). In displacements as large as classical thermal motion's, the cubic forces are 22% of the harmonic ones. The strongest bonds set that figure, which says little of a loosely held atom. Over all the modes, most of which carry little heat, the phonons' widths are on average 10.4% of their frequencies, and would be 5.4% without four-phonon scattering. Four-phonon collisions make 37% of the scattering of those that carry the heat.", "Half of the heat is carried by phonons below 64 cm⁻¹, and nine tenths below 272, in a spectrum that reaches 987 and whose widest gap runs from 488 to 790. Half is carried by free paths of over 3.0 nm, in modes that hold 1.0% of the heat capacity. Half is carried by phonons that are faster than 2.8 km/s, and half by those that live longer than 1.0 ps. These medians follow whichever modes still carry the heat, so more scattering can raise them.", "By frequency, in steps of 50 cm⁻¹ from zero, the shares of the heat are 39, 20, 11, 10, 7, 6, 2, 1 and 1%, with 4% above 450. By branch, counted from the lowest at each wavevector, the first 6 carry 22, 21, 16, 3, 2 and 4%, and the other 27 together 31%.", "These are the 8 modes with the largest shares of the heat on this mesh of 770 wavevectors, each with its number of equivalent wavevectors, its frequency, speed and lifetime, and their joint share: branch 3 at q = (0, 0, 1/11), ×2, 37 cm⁻¹, 5.8 km/s, 12 ps, 4.4%; branch 1 at q = (0, 1/5, 1/11), ×4, 22 cm⁻¹, 2.7 km/s, 20 ps, 3.1%; branch 2 at q = (0, 0, 1/11), ×2, 25 cm⁻¹, 4.2 km/s, 14 ps, 2.8%; branch 2 at q = (0, 1/5, 1/11), ×4, 32 cm⁻¹, 4.2 km/s, 6.7 ps, 2.5%; branch 1 at q = (1/7, 0, 0), ×2, 24 cm⁻¹, 3.9 km/s, 12 ps, 2.1%; branch 1 at q = (1/7, 1/5, 0), ×4, 25 cm⁻¹, 3.0 km/s, 8.3 ps, 1.6%; branch 2 at q = (0, 1/5, 0), ×2, 30 cm⁻¹, 4.2 km/s, 7.0 ps, 1.6%; branch 2 at q = (1/7, 0, 0), ×2, 27 cm⁻¹, 4.0 km/s, 8.2 ps, 1.6%. The modes nearest Γ also stand for the longer waves that the mesh misses, so their shares, and those of the lowest frequencies, depend on the mesh. The four-phonon rates are sampled at random, so the lifetime and share of a mode that is scattered mostly that way can be far off.", "It would be 55% higher without four-phonon scattering, the same with one isotope of each element, and the same by relaxation times, which treat every collision as resisting the flow. Tunnelling between modes gives 41% of it, or 0.71 W/(m K), which is left out of the shares of the heat above. Our own correction for the longest sound waves, which phono3py's mesh samples poorly, gives 8% of the conductivity. In grains of 100 nm, whose walls scatter every phonon, it is 1.60 W/(m K), or 93% as much. That includes 0.71 W/(m K) of tunnelling, which was calculated again with the walls' scattering added to the modes' widths. Of the heat in those grains, tunnelling aside, half is carried below 84 cm⁻¹ and nine tenths below 285, and the lowest three branches carry 55%. With tunnelling, the conductivity within such a grain is 1.77 W/(m K) along a, 1.47 along b and 1.54 along c. Tunnelling isn't calculated again for the mean values without four-phonon scattering and with one isotope of each element, but is held at 0.71 W/(m K).", "By the fitted force constants, the lowest optical mode at Γ is 107 cm⁻¹, moving the atoms mostly along b, with 83% of its kinetic energy on O (55% on O2 and 11% on O4) and 15% on Ca; and the lowest mode of the waves that double the cell, at q = (1, 0, 1/2) ≡ (0, 1, 1/2), is 42 cm⁻¹, with 62% of its kinetic energy on O (37% on O2 and 13% on O4), 14% on As and 14% on Ca. A mode can be low because its atoms are heavy, so these shares needn't show which atom is held most loosely.", "At 600 K its phonons are strongly damped. Heat then also shifts their frequencies, which is left out, and can change the value by a third or more.", "A separate calculation of its harmonic spectrum, by frozen waves, found no imaginary mode at its own wavevectors."]}, "run_times": {"this_property": ["Drawing of randomly displaced supercells: 2 s on 4 vCPUs (AMD EPYC).", "r²SCAN single point, 124 runs: from 9 s (33 atoms, 6 k-points) to 26 s (44 atoms, 9 k-points) on 4 vCPUs (AMD EPYC), summing to 34 min.", "r²SCAN single point, 22 runs (55 atoms): from 8 s (9 k-points) to 14 s (12 k-points) on 16 vCPUs (AMD EPYC), summing to 3.8 min.", "r²SCAN DFPT permittivity and Born charges with their ground state (11 atoms, 60 k-points, further k-points of its own for the field's response): 13 s on 16 vCPUs (AMD EPYC).", "phono3py and FourPhonon, phonon Boltzmann transport with three-phonon scattering and randomly sampled four-phonon processes, after a fit of force constants to given forces (11 atoms, 770 three-phonon q-points): 8.2 min on 16 vCPUs (AMD EPYC).", "Together these used 5.6 vCPU-hours."]}}